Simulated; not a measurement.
{"material": "amorphous Ta₀.₉La₀.₁O₂.₄ on GaSb", "family": "amorphous insulators on silicon, germanium and other cubic channels", "design": {"channel": "GaSb", "host": "Ta", "guest": "La", "share": 0.1, "nitrogen": 0}, "what": "one periodic stack of amorphous Ta₀.₉La₀.₁O₂.₄ and GaSb(001), with two interfaces", "formula": "Ga48La4Ta38O113Sb40", "method": "A stack is periodic, with two abrupt interfaces on GaSb(001), and has no native oxide, interlayer, hydrogen or fixed charge. Both of the channel's faces end in Ga. The insulator has just enough extra anions to take the electrons of the faces' cut bonds. The insulator was melted and quenched between the faces by the learned potential PET-MAD, with every mass set to 25 u, under restraints that keep the channel whole, its back bonds free of anions, the anions apart and the film unpolarised. Then r²SCAN relaxed it for up to about eight steps at one k-point, with the channel's inner planes held, and lined up the two sides by the potentials at their atoms. The insulator's edges are medians over 6 cells of the glass alone, which PET-MAD quenched and r²SCAN relaxed. They are from PBE0 with 1/ε∞ of exact exchange, in one snapshot of PET-MAD's zero-point and 300 K vibrations. The channel's edges are HSE06's at r²SCAN's lattice, with the valence edge raised as spin–orbit coupling raises r²SCAN's. The code is our DFT code, but for the channel's lattice and spin–orbit shift and the glass's ε∞, which are VASP's.", "check_against_measurements": {"summary": "This method failed its check, against internal photoemission from one group on 12 channels and photoemission from seven groups on silicon. Between channels, a change in the insulator's conduction edge over the channel's valence edge was 0.68 eV off (root mean square), where 0.5 was allowed and predicting no change gives 0.70. A change of insulator was 0.69 eV off for electrons, against 0.64, and 0.87 for holes, against 0.92. Without silica, both were about twice as far off as predicting no change. Against internal photoemission, the conduction edges of insulators other than silica lay 0.5 eV too low on silicon, on average, and 0.5 eV too high on germanium. Barriers for holes were 0.7 eV too high on average, and Al₂O₃'s and HfO₂'s on silicon 0.9 to 2.3 eV too high. Nine of the alloy channels weren't compared, SiGe among them. The channel's gap, which the barrier for electrons subtracts, is unchecked, as are the density, the permittivity and the bonds.", "properties": {}}, "caveats": ["The potential feels no long-range field, and it sets where the ions near the interface end up, and so the interface's dipole. Melting eight pairs again in r²SCAN moved their mean barriers by up to 0.7 eV, and the standard errors leave that out.", "A stack has a gap if r²SCAN gives it over 0.3 eV at its one k-point. The others are averaged in, and the mean is unsound if they are the majority.", "By our own rule, a cell is partly crystallised if its cations' strongest Bragg peak is over half a perfect crystal's. Glassy ones have 0.15 to 0.4 of it, and some lie between.", "The hybrid's gaps of these glasses can miss those of real films by about 2 eV either way. Silica's is 9.9 eV against a measured 8.9 (Afanas'ev and Stesmans, 2000)."], "this_stack": {"electron_barrier_ev": 1.203, "hole_barrier_ev": 3.852, "r2scan_gap_at_one_k_point_ev": 0.81}, "mean_of_all_stacks": {"electron_barrier_ev": 1.323, "hole_barrier_ev": 3.733, "percent_with_a_gap": 100.0}, "partly_crystallised": false, "strongest_bragg_peak_of_the_cations": 0.246, "mean_atom_of_the_channel_faces": {"bonds_to_insulator_anions": 2.125, "bonds_to_insulator_cations": 0.0, "bonds_along_the_face": 0.0, "share_with_under_four_bonds": 0.0}, "largest_force_left_ev_angstrom": 0.162, "quench_ps": 13.8, "structure_from_learned_potential": {"lattice_angstrom": [[12.272, 0.0, 0.0], [0.0, 12.272, 0.0], [0.0, 0.0, 33.633]], "sites_fractional": [["Ga", 0.9651, 0.9817, 0.4626], ["Ga", 0.2673, 0.2495, 0.4607], ["Ga", 0.9991, 0.4414, 0.463], ["Ga", 0.2431, 0.7416, 0.4578], ["Ga", 0.505, 0.0189, 0.4504], ["Ga", 0.7868, 0.2846, 0.4518], ["Ga", 0.4634, 0.4525, 0.4642], ["Ga", 0.7814, 0.7825, 0.4568], ["Sb", 0.129, 0.3594, 0.4093], ["Sb", 0.3769, 0.1358, 0.4069], ["Sb", 0.119, 0.8792, 0.4158], ["Sb", 0.3838, 0.6251, 0.413], ["Sb", 0.6256, 0.3853, 0.4115], ["Sb", 0.8788, 0.1252, 0.4107], ["Sb", 0.6333, 0.8819, 0.4105], ["Sb", 0.8874, 0.6197, 0.4186], ["Ga", 0.9993, 0.2465, 0.3638], ["Ga", 0.2462, 0.9982, 0.3669], ["Ga", 0.999, 0.7481, 0.3685], ["Ga", 0.2534, 0.5037, 0.3671], ["Ga", 0.5079, 0.2596, 0.364], ["Ga", 0.7531, 0.0043, 0.3645], ["Ga", 0.5029, 0.7524, 0.3665], ["Ga", 0.756, 0.5109, 0.3678], ["Sb", 0.125, 0.125, 0.3193], ["Sb", 0.375, 0.375, 0.3193], ["Sb", 0.125, 0.625, 0.3193], ["Sb", 0.375, 0.875, 0.3193], ["Sb", 0.625, 0.125, 0.3193], ["Sb", 0.875, 0.375, 0.3193], ["Sb", 0.625, 0.625, 0.3193], ["Sb", 0.875, 0.875, 0.3193], ["Ga", 0.0, 0.0, 0.2737], ["Ga", 0.25, 0.25, 0.2737], ["Ga", 0.0, 0.5, 0.2737], ["Ga", 0.25, 0.75, 0.2737], ["Ga", 0.5, 0.0, 0.2737], ["Ga", 0.75, 0.25, 0.2737], ["Ga", 0.5, 0.5, 0.2737], ["Ga", 0.75, 0.75, 0.2737], ["Sb", 0.125, 0.375, 0.228], ["Sb", 0.375, 0.125, 0.228], ["Sb", 0.125, 0.875, 0.228], ["Sb", 0.375, 0.625, 0.228], ["Sb", 0.625, 0.375, 0.228], ["Sb", 0.875, 0.125, 0.228], ["Sb", 0.625, 0.875, 0.228], ["Sb", 0.875, 0.625, 0.228], ["Ga", 0.0, 0.25, 0.1824], ["Ga", 0.25, 0.0, 0.1824], ["Ga", 0.0, 0.75, 0.1824], ["Ga", 0.25, 0.5, 0.1824], ["Ga", 0.5, 0.25, 0.1824], ["Ga", 0.75, 0.0, 0.1824], ["Ga", 0.5, 0.75, 0.1824], ["Ga", 0.75, 0.5, 0.1824], ["Sb", 0.125, 0.125, 0.1368], ["Sb", 0.375, 0.375, 0.1368], ["Sb", 0.125, 0.625, 0.1368], ["Sb", 0.375, 0.875, 0.1368], ["Sb", 0.625, 0.125, 0.1368], ["Sb", 0.875, 0.375, 0.1368], ["Sb", 0.625, 0.625, 0.1368], ["Sb", 0.875, 0.875, 0.1368], ["Ga", 0.01, 0.9956, 0.0891], ["Ga", 0.2359, 0.2633, 0.0937], ["Ga", 0.9875, 0.5125, 0.093], ["Ga", 0.2511, 0.7482, 0.0917], ["Ga", 0.4957, 0.0057, 0.0913], ["Ga", 0.7518, 0.2491, 0.0909], ["Ga", 0.5157, 0.4862, 0.0916], ["Ga", 0.7414, 0.7558, 0.093], ["Sb", 0.1265, 0.4054, 0.0494], ["Sb", 0.3531, 0.13, 0.0515], ["Sb", 0.136, 0.8711, 0.0434], ["Sb", 0.3898, 0.6217, 0.0529], ["Sb", 0.6227, 0.3548, 0.0435], ["Sb", 0.8922, 0.1398, 0.0449], ["Sb", 0.6315, 0.8885, 0.0466], ["Sb", 0.8512, 0.6226, 0.0467], ["Ga", 0.9992, 0.2986, 0.0014], ["Ga", 0.2404, 0.0309, 0.9941], ["Ga", 0.9672, 0.7685, 0.0098], ["Ga", 0.2554, 0.5337, 0.0033], ["Ga", 0.4485, 0.2412, 0.9963], ["Ga", 0.7855, 0.991, 0.0042], ["Ga", 0.5039, 0.7514, 0.0089], ["Ga", 0.7667, 0.4629, 0.9985], ["O", 0.1668, 0.0561, 0.745], ["Ta", 0.9338, 0.8675, 0.8306], ["O", 0.3169, 0.9973, 0.5511], ["O", 0.5391, 0.912, 0.5384], ["O", 0.0938, 0.8483, 0.9337], ["O", 0.5389, 0.5473, 0.6899], ["Ta", 0.58, 0.6477, 0.9214], ["Ta", 0.0107, 0.9653, 0.9463], ["O", 0.8459, 0.48, 0.6162], ["O", 0.981, 0.6423, 0.6556], ["O", 0.8767, 0.3759, 0.4776], ["O", 0.4861, 0.3466, 0.9594], ["O", 0.0796, 0.3117, 0.951], ["O", 0.7226, 0.2164, 0.4955], ["O", 0.2706, 0.4371, 0.963], ["Ta", 0.2731, 0.2508, 0.8479], ["Ta", 0.0235, 0.2542, 0.6762], ["O", 0.0267, 0.4221, 0.8635], ["Ta", 0.2729, 0.0173, 0.7811], ["O", 0.7905, 0.4001, 0.7047], ["O", 0.2543, 0.1031, 0.8259], ["O", 0.5913, 0.6686, 0.9761], ["O", 0.7732, 0.8919, 0.81], ["O", 0.606, 0.2394, 0.5738], ["Ta", 0.234, 0.4934, 0.5087], ["Ta", 0.2395, 0.311, 0.9346], ["O", 0.0825, 0.8645, 0.8453], ["O", 0.1825, 0.3264, 0.8126], ["Ta", 0.6872, 0.992, 0.7834], ["O", 0.0134, 0.4309, 0.6895], ["O", 0.8964, 0.3958, 0.9744], ["O", 0.9551, 0.7986, 0.7824], ["O", 0.0751, 0.5201, 0.9306], ["O", 0.2759, 0.5321, 0.6674], ["Ta", 0.6261, 0.4372, 0.8154], ["O", 0.1643, 0.686, 0.8847], ["O", 0.5339, 0.1584, 0.8939], ["Ta", 0.1035, 0.6716, 0.9367], ["O", 0.0544, 0.4878, 0.7726], ["O", 0.954, 0.8684, 0.6549], ["O", 0.7152, 0.7692, 0.6796], ["Ta", 0.2421, 0.5908, 0.6192], ["Ta", 0.5708, 0.1949, 0.8419], ["O", 0.8814, 0.3852, 0.789], ["O", 0.6779, 0.2482, 0.9392], ["O", 0.8786, 0.2256, 0.5582], ["O", 0.5214, 0.3455, 0.4998], ["O", 0.3538, 0.5625, 0.7438], ["Ta", 0.4539, 0.5797, 0.5605], ["O", 0.5259, 0.5139, 0.9044], ["O", 0.694, 0.7535, 0.5021], ["O", 0.1581, 0.9042, 0.678], ["Ta", 0.4021, 0.887, 0.9274], ["O", 0.4157, 0.5421, 0.5075], ["O", 0.7491, 0.15, 0.8588], ["Ta", 0.9092, 0.4331, 0.7356], ["O", 0.1902, 0.6111, 0.4808], ["O", 0.2734, 0.1957, 0.5128], ["O", 0.6303, 0.2855, 0.7977], ["Ta", 0.5886, 0.2225, 0.5178], ["O", 0.3873, 0.6432, 0.6068], ["O", 0.7066, 0.6868, 0.8942], ["Ta", 0.9832, 0.1222, 0.5588], ["O", 0.4037, 0.9189, 0.47], ["O", 0.385, 0.2161, 0.5894], ["La", 0.6866, 0.627, 0.7247], ["Ta", 0.9819, 0.497, 0.637], ["O", 0.9952, 0.3265, 0.6278], ["O", 0.4831, 0.4931, 0.8179], ["O", 0.9247, 0.615, 0.8212], ["O", 0.6923, 0.4791, 0.9506], ["O", 0.5835, 0.0534, 0.8182], ["O", 0.4794, 0.7485, 0.9068], ["O", 0.9972, 0.0506, 0.5106], ["O", 0.2609, 0.7992, 0.5091], ["O", 0.9444, 0.0421, 0.9045], ["Ta", 0.4876, 0.0079, 0.7101], ["O", 0.3266, 0.3493, 0.8885], ["Ta", 0.5996, 0.3785, 0.9256], ["O", 0.0973, 0.0612, 0.9739], ["O", 0.5221, 0.9075, 0.6658], ["O", 0.8731, 0.1833, 0.665], ["O", 0.2548, 0.8767, 0.7965], ["O", 0.4053, 0.8189, 0.9769], ["Ta", 0.4948, 0.315, 0.613], ["O", 0.9455, 0.0407, 0.6032], ["O", 0.4502, 0.7376, 0.538], ["O", 0.9094, 0.9055, 0.9847], ["Ta", 0.8951, 0.017, 0.6621], ["O", 0.5469, 0.6848, 0.7708], ["O", 0.8726, 0.8789, 0.4788], ["O", 0.1805, 0.2119, 0.8899], ["O", 0.3477, 0.6941, 0.8244], ["O", 0.9345, 0.0241, 0.8271], ["O", 0.8866, 0.7747, 0.8721], ["O", 0.1211, 0.1843, 0.5691], ["O", 0.4149, 0.0275, 0.7616], ["O", 0.8705, 0.9856, 0.7146], ["Ta", 0.3824, 0.8821, 0.5218], ["O", 0.2019, 0.6581, 0.9774], ["O", 0.6744, 0.8169, 0.5948], ["O", 0.2272, 0.0655, 0.6185], ["Ta", 0.8302, 0.6251, 0.8652], ["Ta", 0.4118, 0.4739, 0.6979], ["La", 0.9647, 0.0935, 0.7583], ["Ta", 0.2203, 0.7811, 0.8445], ["O", 0.6168, 0.3449, 0.8674], ["O", 0.7652, 0.1099, 0.7674], ["Ta", 0.0663, 0.7749, 0.6709], ["O", 0.1728, 0.2209, 0.676], ["O", 0.0702, 0.717, 0.7228], ["O", 0.5599, 0.1297, 0.7009], ["O", 0.8728, 0.5248, 0.9032], ["O", 0.4265, 0.2323, 0.8302], ["Ta", 0.6087, 0.7763, 0.5451], ["O", 0.7426, 0.0289, 0.9539], ["Ta", 0.1997, 0.0554, 0.6715], ["O", 0.7217, 0.5382, 0.8382], ["O", 0.3076, 0.8597, 0.8809], ["O", 0.9699, 0.6952, 0.9618], ["O", 0.7419, 0.997, 0.6464], ["Ta", 0.6141, 0.1001, 0.9396], ["O", 0.404, 0.3711, 0.6523], ["O", 0.5395, 0.1219, 0.9855], ["O", 0.1066, 0.5184, 0.6054], ["Ta", 0.0213, 0.6525, 0.7736], ["O", 0.8831, 0.5852, 0.7404], ["O", 0.1744, 0.7215, 0.633], ["O", 0.4589, 0.3633, 0.7297], ["O", 0.3043, 0.9892, 0.9482], ["O", 0.6042, 0.9327, 0.7415], ["O", 0.2777, 0.524, 0.5631], ["La", 0.7907, 0.2981, 0.6125], ["O", 0.4963, 0.4412, 0.5825], ["O", 0.986, 0.2725, 0.7328], ["Ta", 0.0284, 0.3733, 0.813], ["O", 0.5308, 0.9672, 0.9243], ["Ta", 0.4271, 0.6134, 0.7885], ["O", 0.656, 0.4706, 0.7631], ["Ta", 0.969, 0.4081, 0.9209], ["Ta", 0.6606, 0.8703, 0.6466], ["O", 0.5186, 0.1021, 0.4967], ["O", 0.0364, 0.0846, 0.6816], ["Ta", 0.2708, 0.1391, 0.5647], ["O", 0.3141, 0.3939, 0.4738], ["La", 0.6354, 0.2952, 0.723], ["O", 0.9105, 0.2735, 0.8992], ["O", 0.3457, 0.0385, 0.6889], ["O", 0.9785, 0.2241, 0.8229], ["O", 0.0993, 0.4287, 0.5083], ["Ta", 0.8953, 0.1499, 0.8649], ["O", 0.1405, 0.6814, 0.8034], ["O", 0.3101, 0.2126, 0.966], ["O", 0.6145, 0.3067, 0.6474], ["O", 0.5997, 0.6241, 0.5638]]}, "structure_after_r2scan": {"lattice_angstrom": [[12.272, 0.0, 0.0], [0.0, 12.272, 0.0], [0.0, 0.0, 33.633]], "sites_fractional": [["Ga", 0.9687, 0.9734, 0.46], ["Ga", 0.2638, 0.2468, 0.4568], ["Ga", 0.996, 0.4387, 0.4599], ["Ga", 0.2446, 0.7373, 0.4551], ["Ga", 0.5059, 0.0049, 0.4467], ["Ga", 0.7835, 0.2831, 0.4499], ["Ga", 0.4613, 0.4482, 0.4609], ["Ga", 0.782, 0.7743, 0.4564], ["Sb", 0.1261, 0.3544, 0.4071], ["Sb", 0.3791, 0.1308, 0.4061], ["Sb", 0.1216, 0.8754, 0.4146], ["Sb", 0.3847, 0.6223, 0.4119], ["Sb", 0.6254, 0.3844, 0.4104], ["Sb", 0.8774, 0.1217, 0.4112], ["Sb", 0.6369, 0.8725, 0.4092], ["Sb", 0.8897, 0.6162, 0.4184], ["Ga", 0.9946, 0.2414, 0.3628], ["Ga", 0.2463, 0.9977, 0.366], ["Ga", 0.9986, 0.7468, 0.3677], ["Ga", 0.2519, 0.502, 0.3665], ["Ga", 0.5074, 0.258, 0.3635], ["Ga", 0.7522, 0.0026, 0.3641], ["Ga", 0.502, 0.7504, 0.3652], ["Ga", 0.7565, 0.5106, 0.3672], ["Sb", 0.125, 0.125, 0.3193], ["Sb", 0.375, 0.375, 0.3193], ["Sb", 0.125, 0.625, 0.3193], ["Sb", 0.375, 0.875, 0.3193], ["Sb", 0.625, 0.125, 0.3193], ["Sb", 0.875, 0.375, 0.3193], ["Sb", 0.625, 0.625, 0.3193], ["Sb", 0.875, 0.875, 0.3193], ["Ga", 0.0, 0.0, 0.2737], ["Ga", 0.25, 0.25, 0.2737], ["Ga", 0.0, 0.5, 0.2737], ["Ga", 0.25, 0.75, 0.2737], ["Ga", 0.5, 0.0, 0.2737], ["Ga", 0.75, 0.25, 0.2737], ["Ga", 0.5, 0.5, 0.2737], ["Ga", 0.75, 0.75, 0.2737], ["Sb", 0.125, 0.375, 0.228], ["Sb", 0.375, 0.125, 0.228], ["Sb", 0.125, 0.875, 0.228], ["Sb", 0.375, 0.625, 0.228], ["Sb", 0.625, 0.375, 0.228], ["Sb", 0.875, 0.125, 0.228], ["Sb", 0.625, 0.875, 0.228], ["Sb", 0.875, 0.625, 0.228], ["Ga", 0.0, 0.25, 0.1824], ["Ga", 0.25, 0.0, 0.1824], ["Ga", 0.0, 0.75, 0.1824], ["Ga", 0.25, 0.5, 0.1824], ["Ga", 0.5, 0.25, 0.1824], ["Ga", 0.75, 0.0, 0.1824], ["Ga", 0.5, 0.75, 0.1824], ["Ga", 0.75, 0.5, 0.1824], ["Sb", 0.125, 0.125, 0.1368], ["Sb", 0.375, 0.375, 0.1368], ["Sb", 0.125, 0.625, 0.1368], ["Sb", 0.375, 0.875, 0.1368], ["Sb", 0.625, 0.125, 0.1368], ["Sb", 0.875, 0.375, 0.1368], ["Sb", 0.625, 0.625, 0.1368], ["Sb", 0.875, 0.875, 0.1368], ["Ga", 0.0086, 0.9972, 0.0887], ["Ga", 0.2408, 0.2578, 0.0924], ["Ga", 0.9904, 0.5089, 0.0916], ["Ga", 0.2534, 0.7454, 0.0918], ["Ga", 0.4968, 0.0045, 0.0903], ["Ga", 0.7525, 0.2483, 0.0899], ["Ga", 0.5163, 0.4853, 0.0915], ["Ga", 0.7425, 0.7528, 0.0918], ["Sb", 0.1275, 0.3976, 0.0466], ["Sb", 0.3523, 0.1236, 0.0476], ["Sb", 0.1311, 0.8639, 0.0429], ["Sb", 0.3874, 0.6163, 0.0515], ["Sb", 0.6196, 0.351, 0.0415], ["Sb", 0.8918, 0.1376, 0.0416], ["Sb", 0.6286, 0.8821, 0.0437], ["Sb", 0.851, 0.6166, 0.0442], ["Ga", 0.0025, 0.2933, 0.9965], ["Ga", 0.2332, 0.0098, 0.9943], ["Ga", 0.9655, 0.7614, 0.0063], ["Ga", 0.2545, 0.5255, 0.0011], ["Ga", 0.447, 0.2342, 0.9916], ["Ga", 0.7853, 0.9846, 0.0026], ["Ga", 0.5018, 0.7416, 0.0061], ["Ga", 0.7664, 0.4563, 0.9957], ["O", 0.1627, 0.0547, 0.7375], ["Ta", 0.9324, 0.871, 0.8227], ["O", 0.3156, 0.9935, 0.5449], ["O", 0.5386, 0.901, 0.5352], ["O", 0.0913, 0.8437, 0.9307], ["O", 0.5339, 0.5132, 0.6861], ["Ta", 0.5755, 0.638, 0.9179], ["Ta", 0.0086, 0.9614, 0.9432], ["O", 0.8367, 0.4844, 0.6078], ["O", 0.971, 0.6425, 0.6508], ["O", 0.8738, 0.3746, 0.4754], ["O", 0.4892, 0.3404, 0.9548], ["O", 0.0818, 0.3089, 0.9449], ["O", 0.7156, 0.2168, 0.4931], ["O", 0.273, 0.4347, 0.9587], ["Ta", 0.2791, 0.2483, 0.8423], ["Ta", 0.0084, 0.2551, 0.6683], ["O", 0.0328, 0.4226, 0.8593], ["Ta", 0.267, 0.0103, 0.7736], ["O", 0.782, 0.4131, 0.7028], ["O", 0.2539, 0.1065, 0.8152], ["O", 0.5825, 0.652, 0.9727], ["O", 0.7975, 0.9295, 0.7897], ["O", 0.5978, 0.2308, 0.5699], ["Ta", 0.2312, 0.489, 0.5047], ["Ta", 0.2424, 0.3103, 0.9293], ["O", 0.0724, 0.8475, 0.8439], ["O", 0.1911, 0.3319, 0.8075], ["Ta", 0.7116, 0.0131, 0.7564], ["O", 0.0021, 0.4287, 0.682], ["O", 0.8991, 0.3929, 0.97], ["O", 0.9617, 0.7978, 0.7758], ["O", 0.0779, 0.517, 0.9265], ["O", 0.2658, 0.5108, 0.6612], ["Ta", 0.613, 0.434, 0.8142], ["O", 0.1737, 0.6807, 0.8829], ["O", 0.5698, 0.1062, 0.8801], ["Ta", 0.1061, 0.6678, 0.9345], ["O", 0.0561, 0.4858, 0.7657], ["O", 0.9406, 0.8625, 0.6587], ["O", 0.6908, 0.7617, 0.6774], ["Ta", 0.2356, 0.5835, 0.6153], ["Ta", 0.5824, 0.1772, 0.8318], ["O", 0.8872, 0.3835, 0.7848], ["O", 0.6714, 0.2315, 0.9308], ["O", 0.8696, 0.2, 0.555], ["O", 0.5087, 0.3299, 0.4941], ["O", 0.3464, 0.5588, 0.7375], ["Ta", 0.4491, 0.573, 0.559], ["O", 0.5344, 0.5033, 0.8968], ["O", 0.6984, 0.7459, 0.5029], ["O", 0.147, 0.9012, 0.6728], ["Ta", 0.3956, 0.8738, 0.9254], ["O", 0.4145, 0.5316, 0.5061], ["O", 0.7663, 0.1506, 0.8459], ["Ta", 0.9085, 0.4331, 0.732], ["O", 0.1889, 0.6051, 0.476], ["O", 0.2683, 0.1937, 0.5092], ["O", 0.6249, 0.2881, 0.7918], ["Ta", 0.5802, 0.2119, 0.5137], ["O", 0.3809, 0.6371, 0.6052], ["O", 0.7061, 0.6797, 0.8943], ["Ta", 0.9822, 0.1057, 0.5569], ["O", 0.4047, 0.9033, 0.4658], ["O", 0.3783, 0.2051, 0.5859], ["La", 0.6834, 0.6084, 0.7168], ["Ta", 0.9715, 0.498, 0.6297], ["O", 0.9837, 0.3308, 0.6197], ["O", 0.4717, 0.4943, 0.8129], ["O", 0.9243, 0.6132, 0.8174], ["O", 0.698, 0.4634, 0.9461], ["O", 0.6025, 0.0627, 0.7939], ["O", 0.4725, 0.7353, 0.9023], ["O", 0.0033, 0.0341, 0.5095], ["O", 0.261, 0.7907, 0.5069], ["O", 0.9431, 0.0399, 0.9008], ["Ta", 0.4745, 0.0125, 0.6999], ["O", 0.33, 0.3478, 0.8828], ["Ta", 0.6019, 0.3678, 0.9208], ["O", 0.096, 0.0547, 0.971], ["O", 0.5002, 0.9171, 0.6536], ["O", 0.8667, 0.1827, 0.6554], ["O", 0.2301, 0.8784, 0.7931], ["O", 0.3972, 0.7978, 0.9731], ["Ta", 0.4901, 0.303, 0.6103], ["O", 0.95, 0.0225, 0.6027], ["O", 0.4494, 0.7286, 0.5361], ["O", 0.9097, 0.8999, 0.9818], ["Ta", 0.8877, 0.0103, 0.658], ["O", 0.5408, 0.6795, 0.7612], ["O", 0.8727, 0.8742, 0.4759], ["O", 0.187, 0.2066, 0.8833], ["O", 0.3453, 0.7033, 0.8157], ["O", 0.9585, 0.0274, 0.8224], ["O", 0.8548, 0.783, 0.8583], ["O", 0.1141, 0.1806, 0.5648], ["O", 0.4079, 0.9964, 0.7518], ["O", 0.8422, 0.9945, 0.7126], ["Ta", 0.3831, 0.8742, 0.5182], ["O", 0.1995, 0.6518, 0.9762], ["O", 0.6616, 0.8121, 0.596], ["O", 0.2113, 0.0513, 0.6117], ["Ta", 0.8219, 0.6238, 0.8601], ["Ta", 0.3995, 0.4545, 0.6952], ["La", 0.9673, 0.0996, 0.7539], ["Ta", 0.2176, 0.7764, 0.8414], ["O", 0.6115, 0.3284, 0.8621], ["O", 0.7637, 0.1528, 0.7495], ["Ta", 0.0607, 0.7668, 0.6686], ["O", 0.1552, 0.2156, 0.6646], ["O", 0.0761, 0.7067, 0.7188], ["O", 0.5353, 0.1429, 0.6945], ["O", 0.8768, 0.5268, 0.8975], ["O", 0.4334, 0.2129, 0.8285], ["Ta", 0.6081, 0.7662, 0.5448], ["O", 0.7428, 0.0151, 0.9513], ["Ta", 0.1856, 0.0517, 0.665], ["O", 0.7161, 0.5346, 0.8349], ["O", 0.3051, 0.8594, 0.8761], ["O", 0.9698, 0.6892, 0.9579], ["O", 0.738, 0.9928, 0.641], ["Ta", 0.6155, 0.0814, 0.9347], ["O", 0.3977, 0.3459, 0.6513], ["O", 0.5346, 0.1162, 0.9782], ["O", 0.0944, 0.5245, 0.5982], ["Ta", 0.0209, 0.6479, 0.7707], ["O", 0.8828, 0.5855, 0.7369], ["O", 0.1704, 0.7144, 0.6317], ["O", 0.4393, 0.3503, 0.7302], ["O", 0.3018, 0.977, 0.9479], ["O", 0.6152, 0.9454, 0.7184], ["O", 0.2725, 0.5223, 0.5597], ["La", 0.7817, 0.2998, 0.6029], ["O", 0.4847, 0.4314, 0.5816], ["O", 0.982, 0.2739, 0.7256], ["Ta", 0.037, 0.3744, 0.809], ["O", 0.5265, 0.9478, 0.9251], ["Ta", 0.4213, 0.6136, 0.7813], ["O", 0.6458, 0.4702, 0.7622], ["Ta", 0.9693, 0.4082, 0.9169], ["Ta", 0.6455, 0.8723, 0.6463], ["O", 0.5198, 0.0867, 0.493], ["O", 0.021, 0.0813, 0.6804], ["Ta", 0.2644, 0.1323, 0.5599], ["O", 0.3101, 0.3921, 0.4685], ["La", 0.6283, 0.2989, 0.7192], ["O", 0.9135, 0.2754, 0.8929], ["O", 0.3316, 0.0496, 0.6807], ["O", 0.9918, 0.2257, 0.8174], ["O", 0.097, 0.4242, 0.5042], ["Ta", 0.9074, 0.1485, 0.8596], ["O", 0.1393, 0.6717, 0.8012], ["O", 0.3134, 0.211, 0.9591], ["O", 0.6167, 0.3039, 0.6419], ["O", 0.5962, 0.6128, 0.5627]]}, "definitions": "The barrier for holes is the channel's valence edge less the insulator's, and that for electrons is the insulator's conduction edge less the channel's. By our own rule, the glass's valence edge passes over one filled level for every 20 anions, which in oxides usually puts it 0.2 to 0.7 eV under the highest, and with nitrogen can put it further. Its conduction edge passes over up to as many empty levels that are spread over fewer than ten atoms.", "run_times": ["r²SCAN and HSE06 on the channel's crystal in our DFT code (8 atoms): 64 s on 16 vCPUs (AMD EPYC).", "melt, quench and vibrations of the glass with PET-MAD, 6 runs (102 atoms): 1,970 to 2,643 s each on 4 vCPUs (AMD EPYC).", "r²SCAN relaxation of the glass in our DFT code, 6 runs (102 atoms): 142 to 890 s each on 16 vCPUs (AMD EPYC, Intel Xeon).", "levels of the glass in our DFT code, once with HSE06 and twice with dielectric-dependent PBE0, 6 runs (102 atoms): 246 to 553 s each on 16 vCPUs (AMD EPYC).", "melt and quench of the insulator on the channel with PET-MAD, 10 runs (243 atoms): 782 to 2,846 s each on 16 vCPUs (AMD EPYC, Intel Xeon).", "r²SCAN relaxation of the stack in our DFT code, 10 runs (243 atoms): 350 to 1,229 s each on 16 vCPUs (AMD EPYC, Intel Xeon)."]}